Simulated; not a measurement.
{"material": "amorphous Sn₇₅Zn₁₄In₁₁ oxide", "nominal_atomic_percent": {"In": 3.92, "O": 64.35, "Sn": 26.74, "Zn": 4.99}, "how_its_cells_were_made": "The learned potential PET-MAD-S 1.6 cooled 6 melts of about 101 atoms (starting temperature 3400 to 3800 K) at 75 to 84 K/ps, with its pressure corrected to DFT's, to 45% of their starting temperature, and then to 300 K in a few ps. VASP, in r²SCAN+rVV10 without spin, then relaxed each glass's atoms and volume at 0 K. Springs kept the hot anions from pairing. So fast a quench leaves more disorder than a real glass has, and the composition may really crystallise or unmix.", "cell": "Number 2 of 6. One cell's values scatter about the glass's.", "atoms_in_the_cell": {"In": 4, "O": 65, "Sn": 27, "Zn": 5}, "structure": {"method": "A learned potential's quench, last relaxed in r²SCAN+rVV10 by our DFT code.", "cubic_cell_side_angstrom": 10.784, "positions_angstrom": {"In": [[2.06, 4.26, 4.35], [2.14, 6.03, 1.31], [1.78, 9.18, 0.69], [8.71, 7.78, 1.14]], "O": [[8.09, 9.24, 2.66], [8.25, 10.69, 8.14], [10.19, 4.29, 8.73], [3.08, 5.7, 3.19], [4.43, 3.46, 1.52], [4.29, 6.45, 8.6], [5.77, 10.02, 9.24], [6.5, 0.5, 6.4], [0.68, 10.29, 4.5], [1.9, 8.53, 8.42], [10.6, 8.0, 3.55], [10.04, 9.5, 6.7], [4.69, 1.35, 10.59], [2.04, 7.99, 5.57], [3.99, 3.79, 7.2], [6.34, 9.13, 5.12], [6.42, 4.31, 3.22], [1.85, 0.01, 1.98], [0.92, 7.35, 0.12], [3.5, 1.07, 5.45], [5.35, 10.03, 1.75], [8.63, 6.09, 2.39], [9.69, 3.56, 0.92], [4.89, 4.24, 9.67], [1.85, 5.79, 7.76], [6.62, 6.04, 5.6], [9.75, 0.95, 2.09], [3.99, 6.37, 5.69], [6.7, 3.16, 6.07], [10.59, 9.93, 9.37], [2.31, 0.13, 10.2], [2.87, 8.01, 2.13], [7.17, 5.43, 8.45], [7.9, 10.52, 0.19], [6.62, 7.67, 0.14], [2.11, 2.92, 8.88], [7.37, 8.21, 7.64], [10.18, 1.66, 9.61], [4.44, 6.25, 0.66], [1.36, 0.68, 7.24], [9.03, 3.15, 3.62], [9.22, 2.05, 6.79], [7.0, 2.17, 1.51], [4.17, 3.66, 4.54], [10.38, 9.37, 1.26], [1.3, 2.4, 0.89], [3.68, 8.71, 10.5], [5.33, 7.29, 3.07], [3.85, 1.26, 2.77], [4.26, 0.96, 7.93], [1.41, 3.49, 6.18], [9.04, 7.69, 9.91], [1.87, 4.82, 10.48], [3.71, 9.56, 4.23], [8.75, 0.09, 4.74], [7.06, 2.5, 9.19], [4.14, 9.14, 7.21], [6.92, 4.68, 0.42], [6.54, 1.21, 3.81], [9.0, 4.77, 6.47], [0.71, 4.7, 2.65], [10.28, 6.97, 7.43], [0.43, 5.87, 5.15], [1.4, 2.25, 3.75], [8.67, 7.72, 5.34]], "Sn": [[9.82, 0.2, 0.13], [4.89, 8.2, 1.22], [0.45, 3.36, 10.11], [7.98, 9.59, 6.26], [3.72, 10.07, 9.03], [10.77, 2.75, 2.47], [2.71, 2.11, 7.09], [8.05, 2.01, 5.13], [3.08, 7.39, 7.25], [5.3, 4.62, 5.9], [8.04, 4.15, 2.01], [5.9, 6.0, 9.9], [6.39, 0.87, 8.36], [3.14, 4.69, 8.88], [7.04, 0.13, 2.02], [2.35, 0.38, 3.9], [10.27, 0.51, 7.76], [4.84, 10.31, 5.72], [5.23, 2.62, 3.19], [9.98, 9.96, 3.24], [0.17, 4.92, 6.95], [3.03, 1.35, 0.9], [8.05, 6.48, 6.96], [0.04, 7.99, 5.57], [0.1, 7.93, 9.14], [3.44, 7.54, 4.06], [5.83, 2.95, 0.02]], "Zn": [[7.49, 9.0, 9.44], [6.9, 7.47, 4.23], [4.97, 5.34, 2.32], [8.29, 3.59, 7.99], [10.24, 6.01, 3.45]]}}, "density": {"method": "The volume that VASP's r²SCAN+rVV10 gave after the learned potential's quench.", "known_error": "It was 4% from the measured density (root mean square) in 45 oxide glasses and dense films.", "g_per_cm3": 6.66}, "thermal_conductivity": {"method": "Calculated by the harmonic theory of Allen and Feldman, in r²SCAN+rVV10 without spin, by our plane-wave PAW DFT code. That relaxed the cell's atoms again at its volume, to 0.003 eV/Å, and found its force constants by perturbation theory, at 500 eV and Γ. They were interpolated to 4×4×4 wavevectors, with the long-ranged forces of the Born charges. A mode's diffusivity sums its couplings to the others by the heat flux, and we gave that sum's delta function a Gaussian's standard deviation of 1.1 meV, which is four spacings of the lower half of the modes. The modes have Bose–Einstein statistics, and the structure is frozen at every temperature. Anharmonicity, the long free paths of sound waves, any electrons' heat and a film's interfaces are left out.", "known_error": "It usually reads low, and it failed its check on films. For about 55 bulk oxide glasses at room temperature, it gave a median 0.8 of the measured value, and 0.65 to 1.1 for eight in ten. About a quarter of those were measured as diffusivities, which we multiplied by our own heat capacities. For 19 oxide and nitride films the median was 0.8 too, but that range was 0.5 to 1.6, and it predicted the changes between one laboratory's films no better than assuming none. In–Zn and In–Ga–Zn oxides read 0.45 to 0.75, and no oxide of Hf or Zr could be checked. Other temperatures are nearly unchecked, and the cold values can be much lower still, as Si₃N₄'s was at 100 K.", "at_300_k_w_per_m_k": 0.815, "along_x_y_and_z_at_300_k_w_per_m_k": [0.809, 0.79, 0.846], "by_temperature_w_per_m_k": {"100 K": 0.433, "150 K": 0.582, "200 K": 0.688, "250 K": 0.762, "300 K": 0.815, "400 K": 0.88, "500 K": 0.915, "600 K": 0.937}}, "dielectric_response": {"method": "Perturbation theory in r²SCAN+rVV10 by our DFT code, on a shifted 2×2×2 mesh, with the ions' part from the harmonic modes at Γ. One soft mode can dominate that part in a cell.", "known_error": "These weren't themselves checked against measurements. In 356 oxide cells both constants were a median 2% above those of a method in VASP, whose static constant erred by about 25% against measured oxides. That one was 1.6 to 1.8 times too high for five of nine films with much La or Zr, and only 0.4 to 0.6 of the four highest measured constants, those of Nb₂O₅, SrTa₂O₆, LaLuO₃ and a bismuth borate.", "electronic_dielectric_constant": 4.38, "static_dielectric_constant": 16.2, "mean_born_charges_e": {"In": 3.38, "O": -2.1, "Sn": 4.12, "Zn": 2.31}}, "run_times": ["r²SCAN+rVV10 relaxation, perturbation theory with a field and Allen–Feldman sums in our DFT code (101 atoms): 652 s on 16 vCPUs (AMD EPYC)."]}